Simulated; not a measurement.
{"formula": "Ce5Sb3", "space_group": "P6_3/mcm", "property": "relaxed structure and formation energy", "method": {"name": "r²SCAN+rVV10", "program": "dft", "known_error": "On compounds with a large volume per atom in our tests, it missed measured formation enthalpies by 0.06 eV per atom and volumes by 1.7% on average."}, "notes": ["A learned potential took the relaxation's first steps, and DFT finished it. No distortion of lower symmetry was looked for, except any that an order of spins or orbitals brings, so the crystal may be unstable against one.", "The values with spin–orbit coupling rest on a further run, with no atom moved and the spins started along c. All the others leave it out.", "The hull is built from a list of measured and predicted phases of these elements, in the same method. Most of those were relaxed by a learned potential and then loosely by DFT, which in a few left the potential's cell as it was.", "The states at the Fermi level are averaged over about 0.1 eV.", "A label such as Ce1 counts that element's sites, in the structure's order.", "The formation energy is relative to fcc Ce and rhombohedral Sb.", "r²SCAN leaves the 4f electron of trivalent Ce at the Fermi level, which can make an insulator a metal. A partly filled 4f shell has several states in r²SCAN, and a calculation can end in one that is up to 0.1 eV per atom above the lowest.", "r²SCAN+rVV10 can give a metal moments that are too large, or that the real one lacks, and can choose the wrong order.", "The moment on Ce is the spin alone, without the orbital moment, which opposes the spin and is usually larger."], "structure": {"cell": {"a": 9.42, "c": 6.449}, "sites": [["Ce", "4d", "1/3", "2/3", 0], ["Ce", "6g", 0.2544, 0, 0.25], ["Sb", "6g", 0.6163, 0, 0.25]], "relaxed_in": "r²SCAN+rVV10", "before_relaxation": {"source": "a calculated one from the Materials Project", "space_group": "P6_3/mcm", "cell": {"a": 9.289, "c": 6.348}, "sites": [["Ce", "4d", "1/3", "2/3", 0], ["Ce", "6g", 0.255, 0, 0.25], ["Sb", "6g", 0.6149, 0, 0.25]]}}, "values": {"formation_energy_eV_per_atom": -1.038, "energy_above_hull_meV_per_atom": 33, "cohesive_energy_eV_per_atom": 4.8, "band_gap_eV": 0.0, "states_at_fermi_level_per_eV_per_atom": 0.58, "unenhanced_sommerfeld_coefficient_mJ_per_K2_per_mol_of_atoms": 1.36, "density_g_per_cm3": 7.14, "volume_Å3_per_atom": 30.97, "magnetic_order": "ferrimagnetic", "kind_of_order_is_decided_in_this_method": true, "net_moment_μB_per_formula_unit": 4.18, "formation_energy_with_spin_orbit_eV_per_atom": -1.036, "band_gap_with_spin_orbit_eV": 0.0, "states_at_fermi_level_with_spin_orbit_per_eV_per_atom": 0.62, "dimensions_of_bonding": 3, "is_polar": false, "nearest_neighbours_Å": {"Ce–Sb": 3.19, "Ce–Ce": 3.22}, "neighbours": {"Ce1": "8 Ce (2 at 3.22 and 6 at 3.92 Å) and 6 Sb at 3.35 Å", "Ce2": "5 Sb (2 at 3.19, 1 at 3.41 and 2 at 3.45 Å) and 8 Ce (4 at 3.92 and 4 at 4.02 Å)", "Sb": "9 Ce at 3.19 to 3.45 Å"}, "shortest_distances_of_other_pairs_Å": {"Sb–Sb": 3.9}, "lowest_mixture_of_other_formulas": [{"formula": "Ce2Sb", "space_group": "I4/mmm", "share_of_atoms": 0.562, "formation_energy_eV_per_atom": -0.958, "structure_is_from": "the Materials Project"}, {"formula": "Ce4Sb3", "space_group": "I-43d", "share_of_atoms": 0.438, "formation_energy_eV_per_atom": -1.215, "structure_is_from": "the Materials Project"}], "energy_above_that_mixture_meV_per_atom": 33}, "notes_on_the_results": {"notes": ["No other structure of this formula was found to lie lower.", "The relaxed crystal is itself among the listed phases, one from the Materials Project, and the Materials Project or the COD lists a sample in its space group."]}, "run_times": {"relaxation_and_ground_state": ["r²SCAN+rVV10 single point, 2 runs (16 atoms): 79 s (150 k-points, light settings) and 3.1 min (36 k-points, spin-polarised) on 4 vCPUs (AMD EPYC).", "r²SCAN+rVV10 single point, 56 runs (spin-polarised): from 1.7 min to 58 min (both of those: 16 atoms, 150 k-points, light settings) on 16 vCPUs (AMD EPYC), summing to 14 h.", "r²SCAN+rVV10 single point, 10 runs (spin-polarised): from 9.1 min (16 atoms, 150 k-points, light settings) to 2.9 h (32 atoms, 108 k-points, light settings) on 32 vCPUs, summing to 9.0 h.", "r²SCAN+rVV10 relaxation, 8 runs (16 atoms, spin-polarised): from 4.7 min (96 k-points, 6 steps) to 35 min (96 k-points, 8 steps) on 16 vCPUs (AMD EPYC), summing to 2.2 h.", "r²SCAN+rVV10 relaxation, 4 runs (16 atoms, spin-polarised): from 23 min (216 k-points, 5 steps) to 56 min (168 k-points, 5 steps) on 32 vCPUs (AMD EPYC), summing to 2.6 h.", "r²SCAN+rVV10 single point, with its SCF unconverged, 9 runs (spin-polarised): from 10 min (16 atoms, 216 k-points) to 65 min (16 atoms, 150 k-points, light settings) on 16 vCPUs (AMD EPYC), summing to 4.3 h.", "r²SCAN+rVV10 relaxation, with its SCF unconverged, 2 runs (16 atoms, spin-polarised): 16 min (96 k-points) and 21 min (168 k-points) on 16 vCPUs (AMD EPYC).", "r²SCAN+rVV10 single point with band energies, 5 runs (16 atoms, 216 k-points, bands at 68 k-points, spin-polarised): 8.3 to 20 min each on 16 vCPUs (AMD EPYC), summing to 59 min.", "r²SCAN+rVV10 single point with density of states (16 atoms, 45 k-points, 360-point k-mesh for the density of states, spin-polarised): 6.3 min on 16 vCPUs (AMD EPYC).", "r²SCAN+rVV10+SOC single point with density of states, with its SCF unconverged (16 atoms, 45 k-points, 360-point k-mesh for the density of states): 72 min on 16 vCPUs (AMD EPYC).", "r²SCAN+rVV10+SOC single point with density of states (16 atoms, 45 k-points, 360-point k-mesh for the density of states): 29 min on 32 vCPUs (AMD EPYC).", "Together these used 762 vCPU-hours."]}}